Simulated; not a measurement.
{"formula": "Rb2NaCu2Br6", "space_group": "C2/m", "property": "relaxed structure and formation energy", "method": {"name": "r²SCAN+U+rVV10 (U = 3 eV on Cu)", "program": "dft", "known_error": "On oxides, oxysalts and halides of mono- and divalent Cu in our tests, each left out of the fit of its elements' energies, it missed measured formation enthalpies by 0.02 eV per atom on average. Its competing phases and elements may have used any of our builds. Put on one zero, their energies agreed within 0.13 meV per atom in nine of ten, but about one magnetic run in fifty ended in another state."}, "notes": ["The hull is built from a list of measured and predicted phases of these elements, in the same method. Most of those were relaxed by a learned potential and then loosely by DFT, which in a few left the potential's cell as it was.", "The energies of the metals with a U, and of O₂, F₂ and Cl₂, each have a shift that is fitted to measured formation enthalpies.", "The states at the Fermi level are averaged over about 0.1 eV.", "A label such as Br1 counts that element's sites, in the structure's order.", "The formation energy is relative to bcc Rb, bcc Na, Cu's fitted energy and solid Br₂.", "Our list of phases has no other structure of this formula, so none was compared.", "r²SCAN+U+rVV10 can choose the wrong magnetic order, or give one to a crystal that really has none."], "caution": "Some of these results are doubtful; see the notes after them.", "values": {"formation_energy_eV_per_atom": -1.22, "energy_above_hull_meV_per_atom": 58, "band_gap_eV": 0.0, "states_at_fermi_level_per_eV_per_atom": 0.27, "unenhanced_sommerfeld_coefficient_mJ_per_K2_per_mol_of_atoms": 0.63, "density_g_per_cm3": 3.86, "volume_Å3_per_atom": 31.3, "magnetic_order": "ferromagnetic", "kind_of_order_is_decided_in_this_method": false, "net_moment_μB_per_formula_unit": 1.0, "dimensions_of_bonding": 3, "is_polar": false, "nearest_neighbours_Å": {"Cu–Br": 2.32, "Na–Br": 2.89, "Rb–Br": 3.42}, "neighbours": {"Rb": "9 Br at 3.42 to 4.08 Å and 1 Cu at 4.08 Å [1 more Br at 4.69 Å]", "Na": "6 Br (4 at 2.89 and 2 at 2.91 Å) [NaBr₆ octahedron, angles 77 to 103°]", "Cu": "3 Br at 2.32 Å and 1 Cu at 2.89 Å [CuBr₃, with angles of 105 and 125°]", "Br1": "1 Cu at 2.32 Å, 1 Na at 2.91 Å and 3 Rb (1 at 3.42 and 2 at 3.74 Å)", "Br2": "1 Cu at 2.32 Å, 1 Na at 2.89 Å and 3 Rb (1 at 3.44, 1 at 3.59 and 1 at 4.08 Å)"}, "lowest_mixture_of_other_formulas": [{"formula": "Rb3Cu2Br7", "space_group": "Ccce", "share_of_atoms": 0.545, "formation_energy_eV_per_atom": -1.231, "structure_is_by_analogy": true}, {"formula": "RbCu2Br3", "space_group": "Cmcm", "share_of_atoms": 0.273, "formation_energy_eV_per_atom": -1.023, "structure_is_from": "the Materials Project"}, {"formula": "NaBr", "space_group": "Fm-3m", "share_of_atoms": 0.182, "formation_energy_eV_per_atom": -1.8, "structure_is_from": "the Materials Project"}], "energy_above_that_mixture_meV_per_atom": 58}, "structure": {"cell": {"a": 13.451, "b": 7.286, "c": 8.093, "beta": 119.77}, "sites": [["Rb", "4i", 0.2271, 0, 0.7209], ["Na", "2a", 0, 0, 0], ["Cu", "4i", 0.4449, 0, 0.2946], ["Br", "4i", 0.2475, 0, 0.1595], ["Br", "8j", 0.0548, 0.246, 0.3136]], "relaxed_in": "r²SCAN+U+rVV10 (U = 3 eV on Cu)", "before_relaxation": {"source": "a calculated one from the Alexandria database", "space_group": "C2/m", "cell": {"a": 13.561, "b": 7.477, "c": 8.651, "beta": 117.92}, "sites": [["Rb", "4i", 0.2096, 0, 0.6993], ["Na", "2a", 0, 0, 0], ["Cu", "4i", 0.4438, 0, 0.2452], ["Br", "4i", 0.2514, 0, 0.1313], ["Br", "8j", 0.0578, 0.2466, 0.3009]]}}, "notes_on_the_results": {"notes": ["DFT reaches this structure both by itself and after a learned potential has taken the relaxation's first steps. No distortion of lower symmetry was looked for, except any that an order of spins or orbitals brings, so the crystal may be unstable against one.", "Through its 6 Br, Na shares corners with 6 Cu. Through its 3 Br, Cu shares corners with 3 Na. That count leaves out Rb.", "The magnetic order is undecided, since the lowest states are too close to rank with confidence.", "Occupations of the d shells' natural orbitals, out of 1 for each spin, with U = 3 eV on Cu: Cu, majority 1.00 × 2, 0.99 × 3 and minority 1.00 × 2, 0.99, 0.98, 0.78.", "The electrons with a U may settle in several states, and this is the lowest that a search found in this cell.", "Its Fermi level lies about 0.4 eV below a gap of about 2.9 eV, with 1 hole between them for every 11 atoms.", "The crystal comes out as a metal with its U, which suits insulators: a U favours moments, and an order of charges or orbitals that would open a gap can be missed."]}, "run_times": {"relaxation_and_ground_state": ["The learned potential PET-MAD, first guess at the structure, which DFT may not use (11 atoms): 12 s on 4 vCPUs (AMD EPYC).", "r²SCAN+U+rVV10 single point, 7 runs (11 atoms): from 15 s (96 k-points, light settings) to 25 s (3×3×3 k-mesh, spin-polarised) on 4 vCPUs (Intel Xeon), summing to 2.2 min.", "r²SCAN+U+rVV10 single point, 27 runs (spin-polarised): from 5 s (11 atoms, 72 k-points, light settings) to 70 s (22 atoms, 144 k-points) on 16 vCPUs, summing to 10 min.", "r²SCAN+U+rVV10 search for the lowest filling of the orbitals, 3 runs (11 atoms, spin-polarised, light settings): from 36 s (2×2×2 k-mesh) to 1.9 min (8 k-points) on 4 vCPUs (Intel Xeon), summing to 4.2 min.", "r²SCAN+U+rVV10 relaxation, 3 runs (11 atoms, spin-polarised): from 6 s (48 k-points, 2 steps) to 38 s (120 k-points, 7 steps) on 16 vCPUs, summing to 80 s.", "r²SCAN+U+rVV10 single point with band energies, 2 runs (11 atoms, 288 k-points, spin-polarised): 27 s (bands at 20 k-points) and 46 s (bands at 198 k-points) on 16 vCPUs (Intel Xeon).", "Together these used 3.9 vCPU-hours."]}}